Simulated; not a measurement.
{"formula": "Ca2B6O11", "space_group": "P2_1/c", "property": "relaxed structure and formation energy", "method": {"name": "r²SCAN", "program": "dft", "known_error": "On oxides and halides in our tests, it missed measured formation enthalpies by 0.07 eV per atom and volumes by 1% on average. Its competing phases and elements may have used any of our builds. Put on one zero, their energies agreed within 0.13 meV per atom in nine of ten, but about one magnetic run in fifty ended in another state."}, "notes": ["A learned potential took the relaxation's first steps, and DFT finished it. No distortion of lower symmetry was looked for, except any that an order of spins or orbitals brings, so the crystal may be unstable against one.", "The hull is built from a list of measured and predicted phases of these elements, in the same method. Most of those were relaxed by a learned potential and then loosely by DFT, which in a few left the potential's cell as it was.", "A label such as Ca1 counts that element's sites, in the structure's order.", "The formation energy is relative to fcc Ca, α-rhombohedral B and O₂ molecules.", "Our list of phases has no other structure of this formula, so none was compared.", "The gap in r²SCAN is typically 20 to 30% too narrow, by our tests."], "values": {"formation_energy_eV_per_atom": -2.857, "energy_above_hull_meV_per_atom": 0, "cohesive_energy_eV_per_atom": 6.68, "band_gap_eV": 6.31, "gap_is_direct": false, "least_direct_gap_eV": 6.34, "density_g_per_cm3": 2.89, "volume_Å3_per_atom": 9.72, "magnetic_order": "none", "dimensions_of_bonding": 3, "is_polar": false, "nearest_neighbours_Å": {"B–O": 1.36, "Ca–O": 2.34}, "neighbours": {"Ca1": "8 O at 2.34 to 2.72 Å [1 more O at 3.30 Å]", "Ca2": "8 O at 2.34 to 2.61 Å", "B1, B2, B3 and B6": "4 O at 1.43 to 1.60 Å", "B4 and B5": "3 O at 1.36 to 1.39 Å", "O1, O2, O5, O8, O10 and O11": "2 B at 1.36 to 1.52 Å (117 to 134° apart) and 1 Ca at 2.34 to 2.42 Å", "O3": "2 B at 1.38 and 1.60 Å (118° apart) and 2 Ca at 2.52 and 2.72 Å", "O4, O6, O7 and O9": "2 B at 1.39 to 1.51 Å (118 to 131° apart) and 2 Ca at 2.36 to 2.68 Å"}, "shortest_distances_of_other_pairs_Å": {"Ca–B": 2.82, "Ca–Ca": 3.95}, "lowest_mixture_of_other_formulas": [{"formula": "CaB4O7", "space_group": "P2_1/c", "share_of_atoms": 0.632, "formation_energy_eV_per_atom": -2.802, "structure_is_from": "the Materials Project"}, {"formula": "CaB2O4", "space_group": "Pccn", "share_of_atoms": 0.368, "formation_energy_eV_per_atom": -2.935, "structure_is_from": "the Materials Project"}], "energy_above_that_mixture_meV_per_atom": -6}, "measured": ["Measured on Ca2B6O11 (phase not stated): formation enthalpy -1290 kcal/mol (single crystal, 298 K)."], "structure": {"cell": {"a": 8.568, "b": 10.724, "c": 8.631, "beta": 111.31}, "sites": [["Ca", "4e", 0.0251, 0.0085, 0.2814], ["Ca", "4e", 0.4157, 0.1615, 0.6406], ["B", "4e", 0.0092, 0.2495, 0.9881], ["B", "4e", 0.196, 0.237, 0.3073], ["B", "4e", 0.24, 0.6157, 0.6212], ["B", "4e", 0.2852, 0.6554, 0.1006], ["B", "4e", 0.287, 0.0635, 0.9599], ["B", "4e", 0.4163, 0.08, 0.267], ["O", "4e", 0.0709, 0.1988, 0.1543], ["O", "4e", 0.0803, 0.6527, 0.6261], ["O", "4e", 0.1142, 0.6351, 0.0287], ["O", "4e", 0.1437, 0.195, 0.4448], ["O", "4e", 0.2199, 0.5506, 0.463], ["O", "4e", 0.2239, 0.1241, 0.8075], ["O", "4e", 0.326, 0.5352, 0.7647], ["O", "4e", 0.3458, 0.7264, 0.6376], ["O", "4e", 0.362, 0.1803, 0.3462], ["O", "4e", 0.3983, 0.5582, 0.1378], ["O", "4e", 0.3997, 0.1189, 0.0959]], "relaxed_in": "r²SCAN", "before_relaxation": {"source": "a calculated one from the Materials Project", "space_group": "P2_1/c", "cell": {"a": 8.579, "b": 10.738, "c": 8.637, "beta": 111.27}, "sites": [["Ca", "4e", 0.025, 0.0083, 0.2821], ["Ca", "4e", 0.4152, 0.1614, 0.641], ["B", "4e", 0.0091, 0.2495, 0.988], ["B", "4e", 0.1959, 0.2369, 0.3072], ["B", "4e", 0.24, 0.6157, 0.6216], ["B", "4e", 0.2854, 0.6554, 0.1007], ["B", "4e", 0.287, 0.0634, 0.96], ["B", "4e", 0.4164, 0.0801, 0.2675], ["O", "4e", 0.0713, 0.1988, 0.1541], ["O", "4e", 0.0802, 0.6528, 0.6262], ["O", "4e", 0.1144, 0.6352, 0.0286], ["O", "4e", 0.1434, 0.1948, 0.4445], ["O", "4e", 0.2202, 0.5508, 0.4633], ["O", "4e", 0.224, 0.1241, 0.8076], ["O", "4e", 0.326, 0.5352, 0.765], ["O", "4e", 0.3457, 0.7265, 0.6383], ["O", "4e", 0.3619, 0.1803, 0.3466], ["O", "4e", 0.3985, 0.5583, 0.1377], ["O", "4e", 0.3994, 0.1189, 0.0961]]}}, "notes_on_the_results": {"notes": ["Through its 8 O, Ca1 shares edges with 1 Ca and 4 B, and corners with 3 Ca and 8 B. Through its 8 O, Ca2 shares edges with 5 B, and corners with 5 Ca and 6 B. Through its 3 to 4 O, each B shares edges with 0 to 3 Ca, and corners with 1 to 4 Ca and 3 to 4 B (B–O–B 117 to 134°).", "The relaxed crystal is itself among the listed phases, one from the Materials Project, and the Materials Project or the COD lists a sample in its space group.", "No moments survive from a start with parallel spins.", "The band gap is indirect, from the zone-boundary point k = (0.5, 0, 0) to Γ. The least direct gap lies at Γ. Here k is in the reciprocal axes of the conventional cell."]}, "run_times": {"relaxation_and_ground_state": ["The learned potential PET-MAD, first guess at the structure, which DFT may not use (76 atoms): 21 s on 4 vCPUs (AMD EPYC).", "r²SCAN single point, 2 runs (76 atoms): 23 s (16 k-points, spin-polarised) and 28 s (60 k-points) on 16 vCPUs (AMD EPYC).", "r²SCAN relaxation (76 atoms, 16 k-points, 5 steps): 21 s on 16 vCPUs (AMD EPYC).", "r²SCAN single point with band energies, 2 runs (76 atoms, 16 k-points): 22 s (bands at 25 k-points) and 58 s (bands at 63 k-points) on 16 vCPUs (AMD EPYC).", "Together these used 42 vCPU-minutes."]}}